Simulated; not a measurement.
{"formula": "KSc2F7", "space_group": "Cmmm", "property": "vacancy", "of": {"defect": "Sc vacancy", "charge": 0}, "method": {"name": "r²SCAN supercell, relaxed in a fixed cell", "program": "dft", "known_error": "In 25 pure metals the vacancy's energy was 0.3 eV from the measured one on average and up to 1.1 eV off, and five vacancies other than O's in compounds with a gap were 0.2 to 1.1 eV too low; no alloy or metallic compound was checked, and of magnetic compounds only two oxides, whose O vacancies were 0.3 and 0.9 eV too high."}, "notes": ["It is in a supercell of 60 atoms that repeats every 10.2 Å.", "In the compound the chemical potential of Sc is at most its element's, and wherever it is lower, the vacancy costs less by as much.", "Only the neutral defect was calculated, though in a crystal with a gap a charged one may cost less.", "The remaining notes are on the crystal's structure and ground state.", "The gap of a halide in r²SCAN is typically 25 to 35% too narrow, by our tests."], "caution": "Some of these results are doubtful; see the notes after them.", "structure": {"cell": {"a": 6.525, "b": 10.59, "c": 4.043}, "sites": [["K", "2a", 0, 0, 0], ["Sc", "4j", 0, 0.3068, 0.5], ["F", "2c", 0.5, 0, 0.5], ["F", "4i", 0, 0.2968, 0], ["F", "8q", 0.1893, 0.1444, 0.5]], "relaxed_in": "r²SCAN", "starting_structure": "a calculated one from the Materials Project"}, "values": {"formation_energy_with_its_atom_put_in_its_element_eV": 19.33, "the_same_with_no_atom_moved_eV": 20.58, "element_as": "hcp Sc (space group P6_3/mmc, ferromagnetic in r²SCAN, unlike the real metal; the moments lower that metal by about 40 meV per Sc atom)", "change_of_net_moment_muB": 1.0}, "ground_state": {"method": "r²SCAN", "program": "dft", "energy_above_hull_meV_per_atom": 0, "magnetic_order": "none"}, "notes_on_the_results": {"notes": ["Relaxing moves the nearest atoms: 7 F by between 0.70 Å inwards and 0.20 Å outwards. The distances that shorten by 0.4 Å or more, to under 3.6 Å, are 1 F–K from 3.14 to 2.63 Å, 1 F–F from 2.54 to 1.40 Å, 1 F–F from 2.37 to 1.96 Å, 1 F–F from 3.06 to 2.62 Å, 2 F–F from 4.00 to 3.19 Å and 2 F–F from 4.00 to 3.46 Å.", "The crystal's gap in r²SCAN is 6.55 eV, and the vacancy leaves 1.0 empty states in it, about 1.7 eV above the valence band, and 2.0 empty states in it, about 3.2 eV above the valence band. Its filled levels lie up to about 0.2 eV above the valence band.", "Many real oxides, nitrides and halides trap a hole on one or two anions beside a cation's vacancy, and a functional without exact exchange tends to spread it. So such a vacancy's empty levels may lie much deeper in the gap, and nothing here shows that it is a shallow acceptor.", "A learned potential (PET-OMat) gave DFT its first guess. It also pushed the atoms around this vacancy to look for other minima, and the lowest that it reached in that way led DFT to the form that counts. Such a search can miss a still lower one. Eight further starting structures for DFT had a new bond between two of the vacancy's anions, or one anion moved into the empty site. Those gave no clearly lower form. Also relaxed: the same site from a starting structure with bonded anions, 0.03 eV higher (its largest move is F's 2.92 Å and its shortest new contact is F–F at 1.48 Å); the same site from its first guess, 0.34 eV higher (its largest move is F's 0.38 Å and its shortest new contact is F–F at 1.96 Å); the same site from a starting structure with an anion in the empty site, 0.43 eV higher (its largest move is F's 1.08 Å and its shortest new contact is F–F at 1.47 Å); the same site from a starting structure with an anion in the empty site, 0.66 eV higher; the same site from a starting structure with bonded anions, 0.77 eV higher."]}, "run_times": {"this_property": ["The learned potential PET-OMat, relaxations of a supercell with a vacancy (59 atoms, 1 defect position): 74 s on 16 vCPUs (AMD EPYC).", "r²SCAN relaxation in a fixed cell, 23 runs (9 k-points): from 23 s (60 atoms, 5 steps) to 1.9 min (59 atoms, spin-polarised, 19 steps) on 16 vCPUs (AMD EPYC), summing to 27 min.", "r²SCAN single point, 27 runs: from 24 s to 64 s (both of those: 59 atoms, 9 k-points, spin-polarised) on 16 vCPUs (AMD EPYC), summing to 16 min.", "r²SCAN single point, 2 runs (10 atoms): 5 s (54 k-points) and 8 s (144 k-points) on 4 vCPUs (AMD EPYC).", "Together these used 12 vCPU-hours.", "Its runs, timed or not, include those on the perfect crystal, but not any shared ones behind its element's energy."]}}